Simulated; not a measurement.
{"title": "On LaF₃(0001), AlCl₂(CH₃) hands one Cl to one La atom, and leaves with one of the surface's halogen atoms", "sort": "barrier of a ligand exchange", "process": "A model of a step in thermal atomic layer etching. Materials and reagents are varied systematically, so this pair needn't be a known or workable etch.", "equation": "F* + AlCl₂(CH₃) → Cl* + AlFCl(CH₃)", "notation": "A star marks what is bound to the surface. Each gas is the one written molecule, though some would condense or form dimers, as those of Al and Ga do strongly.", "surface": "LaF₃(0001). The reacting atom is one of the top La atoms, chosen for its low coordination. It starts with 9 F as neighbours, of which no F is terminal. Only paths that hand the ligand to that atom were searched.", "series": [{"series": "On fluorides and fluorinated surfaces, AlCl₂(CH₃) hands one Cl to a metal atom, and leaves with one of the surface's halogen atoms", "what_changes": "the surface", "here": "LaF₃(0001)"}, {"series": "On LaF₃(0001), a reagent hands one Cl to one La atom, and leaves with one of the surface's halogen atoms", "what_changes": "the reagent", "here": "AlCl₂(CH₃)"}, {"series": "On LaF₃(0001), a compound of Al hands one Cl to one La atom, and leaves with one of the surface's halogen atoms", "what_changes": "the ligands that stay", "here": "AlCl₂(CH₃)"}], "method": {"slab": "The slab was cut from the crystal, at r²SCAN+rVV10's lattice, as a stoichiometric and nonpolar one whose ending the learned potential PET-MAD chose. Both its sides were relaxed in r²SCAN+rVV10 before its lowest atoms were held. For this record DFT relaxed all but the 24 held atoms of the slab's 108 (La₂₇F₈₁), in a periodic cell of 12.39 by 12.39 Å at 60° (1.33 nm²) that is 27.5 Å high.", "dft": "Plane-wave PAW DFT, with a cutoff of 570 eV (around which the plane waves fade out), the Γ point alone, Gaussian smearing of 0.02 eV and a dipole correction. Each gas is one molecule in a box, at the same cutoff. Structures were converged on r²SCAN+rVV10's own forces, to 0.03 eV/Å unless a doubt says otherwise, by our optimiser, in which a learned potential only chooses the next point. Each energy is then a single point with a search for lower electronic states, magnetic ones included. The values in HSE06-D3(BJ), rev-vdW-DF2, RPBE and ωB97M-V are such single points on r²SCAN+rVV10's structures, and not those methods' own minima or saddles. RPBE has no dispersion term, so can put a state that dispersion binds, as it does a large adsorbed molecule, far too high.", "search": "Paths were searched with the potential PET-MAD (PET-MAD-S 1.6, learned from r²SCAN without spin), with D3(BJ) added. From 32 choices of reacting atoms it relaxed 251 poses with the bonds half made, tried to climb from 43 of them to saddles, and drove the bonds from 20 other starts, and found 33 paths, repeats included. The choices were of these sorts: Al goes to a bridging F of the same La atom; Al goes to a bridging F that isn't bonded to that La atom. 4 of the lowest paths were then tried in DFT. The record gives one that runs downhill from the gas if there is one, and otherwise the lowest, preferring those without side reactions. Each saddle has a negative curvature in DFT, and was followed down on both sides. A lower path, or another reaction altogether, may exist. Any barrier between the gas and the path's start wasn't searched for in DFT. Where a path's products lie above its saddle, it was ranked mostly by their energy in the potential. The potential also searched for deeper bound states, from about 30 starts in which the ligand had already passed. In r²SCAN+rVV10, none had a rise to the products over 0.1 eV above the path's largest.", "zero_point_terms": "They are harmonic, from the vibrations of 11 atoms at and around the reacting bonds, with all the others held.", "warnings": "The optimiser's points go through the program's interface for dynamics, which can warn of a trajectory's energy whenever the search jumps to an unrelated structure. A real change of electronic state at a given structure shows against its single point, and is then listed as a doubt."}, "known_errors": ["This sort missed our check against the temperatures at which chlorosilanes begin to exchange Cl for F on fluoride powders, which tests only an order. Over 14 cases, the path's highest point over the free reagent in r²SCAN+rVV10 put 16 of 22 like pairs (73%) in the measured order, where the mark was 75% and chance gives 50%. No other reagent or sort of surface was tested. Si(CH₃)₄, which doesn't react, lay above SiCl₄ on 5 of the 5 fluorides that have both values, where the mark was 5 of 6. No single step's measured barrier was found.", "A search with twice the effort and another seed led DFT to a highest saddle or a product over 0.1 eV lower in 8 of 28 repeated cases (by up to 1.19 eV), and to another sort of outcome in 3. On bare oxides alone, it found a lower one in 4 of 7. A finer k-mesh changed 14 cases' energies by 0.003 eV on average (0.4% of their mean size), and by at most 0.01.", "Molecules and crystals passed our check of the changes between like cases, against measured or tabulated enthalpies, which include the vibrations that these energies lack. r²SCAN+rVV10's mean errors, with their shares of the enthalpies' mean size, were 0.17 eV (5%) for 19 sublimations of halides, 0.10 eV (9%) for 13 gaseous dimers and adducts, 0.31 eV (33%) for 9 gas reactions that each exchange two to four F for Cl (half of it from InF₃ alone) and 0.33 eV (35%) for 4 reactions that form gaseous acetylacetonates. In the first two groups its values mostly lie above the enthalpies. On r²SCAN+rVV10's structures the four shares were 4, 8, 50 and 52% in HSE06-D3(BJ); 11, 10, 39 and 46% in rev-vdW-DF2; 43, 42, 41 and 53% in RPBE; 4, 5, 35 and 24% in ωB97M-V.", "Energies are electronic ones, extrapolated to no smearing, with no zero-point, thermal or entropy terms and no spin–orbit coupling. They hold for this slab and coverage, and the slab's size wasn't varied for this case."], "doubts": ["Some of these results are doubtful; see the notes after them."], "reacting_bonds": {"site_and_mechanism": "Al goes to a bridging F that isn't bonded to that La atom", "bonds_to_form": ["Cl110–La27", "Al109–F97"], "bonds_to_break": ["Al109–Cl110"]}, "outcome": "One saddle was found on the path. The step's largest rise is from the path's end to the products apart.", "values": [{"quantity": "barrier", "definition": "The energy of the saddle less that of the path's start.", "eV": {"r²SCAN+rVV10": 0.85, "HSE06-D3(BJ)": 0.88, "rev-vdW-DF2": 0.86, "RPBE": 1.0, "ωB97M-V": 0.83}, "agreement": "The slab's 4 methods with dispersion span 0.05 eV, or 6% of r²SCAN+rVV10's value.", "zero_point_term_to_add_eV": {"r²SCAN+rVV10": 0.0}}, {"quantity": "saddle's energy from the gas", "definition": "The energy of the saddle less that of the reactants apart. It's negative where the saddle lies below the gas's level.", "eV": {"r²SCAN+rVV10": -1.38, "HSE06-D3(BJ)": -1.44, "rev-vdW-DF2": -1.05, "RPBE": 0.03, "ωB97M-V": -1.4}, "agreement": "The slab's 4 methods with dispersion agree on the sign, and span 0.39 eV, or 28% of r²SCAN+rVV10's value.", "zero_point_term_to_add_eV": {"r²SCAN+rVV10": 0.04}}, {"quantity": "reverse barrier", "definition": "The energy of the saddle less that of the path's end.", "eV": {"r²SCAN+rVV10": 1.36, "HSE06-D3(BJ)": 1.47, "rev-vdW-DF2": 1.36, "RPBE": 1.52, "ωB97M-V": 1.38}, "agreement": "The slab's 4 methods with dispersion span 0.11 eV, or 8% of r²SCAN+rVV10's value.", "zero_point_term_to_add_eV": {"r²SCAN+rVV10": -0.01}}, {"quantity": "largest rise", "definition": "Each method's own largest rise from one state to a later one, between the reactants and the products, among the states that it calculated. In r²SCAN+rVV10 it's from the path's end to the products apart.", "eV": {"r²SCAN+rVV10": 2.4, "HSE06-D3(BJ)": 2.49, "rev-vdW-DF2": 2.1, "RPBE": 1.37, "ωB97M-V": 2.37}, "agreement": "The slab's 4 methods with dispersion span 0.39 eV, or 16% of r²SCAN+rVV10's value.", "zero_point_term_to_add_eV": {"r²SCAN+rVV10": -0.05}}, {"quantity": "adsorption energy", "definition": "The energy of the path's start less that of the reactants apart. It's negative where the gas binds. That state is a chemically bound adduct, with Al109–F97 formed. Only places near the reacting sites were searched.", "eV": {"r²SCAN+rVV10": -2.23, "HSE06-D3(BJ)": -2.32, "rev-vdW-DF2": -1.91, "RPBE": -0.97, "ωB97M-V": -2.22}, "agreement": "The slab's 4 methods with dispersion agree on the sign, and span 0.41 eV, or 18% of r²SCAN+rVV10's value. RPBE, without dispersion, has the same sign as r²SCAN+rVV10.", "zero_point_term_to_add_eV": {"r²SCAN+rVV10": 0.05}}, {"quantity": "reaction energy", "definition": "The energy of the products apart less that of the reactants apart. It's negative where the step releases energy. The surface after was relaxed from this path's end, and may not be in its lowest form.", "eV": {"r²SCAN+rVV10": -0.34, "HSE06-D3(BJ)": -0.41, "rev-vdW-DF2": -0.31, "RPBE": -0.12, "ωB97M-V": -0.4}, "agreement": "The slab's 4 methods with dispersion agree on the sign, and span 0.10 eV, or 29% of r²SCAN+rVV10's value. RPBE, without dispersion, has the same sign as r²SCAN+rVV10.", "zero_point_term_to_add_eV": {"r²SCAN+rVV10": 0.01}}, {"quantity": "reaction energy before anything leaves", "definition": "The energy of the path's end less that of the reactants apart.", "eV": {"r²SCAN+rVV10": -2.74, "HSE06-D3(BJ)": -2.9, "rev-vdW-DF2": -2.41, "RPBE": -1.49, "ωB97M-V": -2.77}, "agreement": "The slab's 4 methods with dispersion agree on the sign, and span 0.49 eV, or 18% of r²SCAN+rVV10's value. RPBE, without dispersion, has the same sign as r²SCAN+rVV10.", "zero_point_term_to_add_eV": {"r²SCAN+rVV10": 0.06}}, {"quantity": "desorption energy of what leaves", "definition": "The energy of the products apart less that of the path's end. It includes the surface's relaxation afterwards, and no barrier to it was searched for.", "eV": {"r²SCAN+rVV10": 2.4, "HSE06-D3(BJ)": 2.49, "rev-vdW-DF2": 2.1, "RPBE": 1.37, "ωB97M-V": 2.37}, "agreement": "The slab's 4 methods with dispersion agree on the sign, and span 0.39 eV, or 16% of r²SCAN+rVV10's value. RPBE, without dispersion, has the same sign as r²SCAN+rVV10.", "zero_point_term_to_add_eV": {"r²SCAN+rVV10": -0.05}}, {"quantity": "reaction energy once the surface has settled", "definition": "The same equation's energy, with the surface after in the lowest form that a separate search found for the ligand on that atom. It was relaxed by DFT, at a cutoff of 570 eV throughout, and no path to it was calculated. This record's doubts don't cover that form.", "eV": {"r²SCAN+rVV10": -0.39, "rev-vdW-DF2": -0.36, "RPBE": -0.16, "HSE06-D3(BJ)": -0.47, "ωB97M-V": -0.46}, "agreement": "The slab's 4 methods with dispersion agree on the sign, and span 0.11 eV, or 28% of r²SCAN+rVV10's value. RPBE, without dispersion, has the same sign as r²SCAN+rVV10."}], "rate_constants": {"about": "log₁₀ of rates in s⁻¹ over one saddle at one site, by harmonic transition-state theory. Each takes its method's energies, and r²SCAN+rVV10's quantum vibrations of the atoms that the zero-point terms cover, with those under 50 cm⁻¹ raised to that. The spread is that of the methods with dispersion. It isn't the whole error, since tunnelling, other paths, anharmonic motion and the other atoms' entropy are left out. None is given where a barrier is too low for the theory, or from a molecule that the method binds by under 3kT. They haven't been checked against measurements, and aren't rates of growth or etching.", "tables": [{"of": "From the path's start over the saddle. The molecule can desorb instead, so this doesn't rank gases by how readily they react. The products lie above this saddle, so the whole step can be far slower.", "rates": [{"celsius": 150, "log10_per_second": {"r²SCAN+rVV10": 1.9, "HSE06-D3(BJ)": 1.6, "rev-vdW-DF2": 1.8, "RPBE": 0.1, "ωB97M-V": 2.2}, "spread_in_decades": 0.6}, {"celsius": 250, "log10_per_second": {"r²SCAN+rVV10": 3.9, "HSE06-D3(BJ)": 3.6, "rev-vdW-DF2": 3.8, "RPBE": 2.4, "ωB97M-V": 4.1}, "spread_in_decades": 0.5}, {"celsius": 350, "log10_per_second": {"r²SCAN+rVV10": 5.2, "HSE06-D3(BJ)": 5.0, "rev-vdW-DF2": 5.1, "RPBE": 4.0, "ωB97M-V": 5.4}, "spread_in_decades": 0.4}]}, {"of": "Backwards from the path's end over the saddle. The molecule can desorb instead, so this doesn't rank gases by how readily they react.", "rates": [{"celsius": 150, "log10_per_second": {"r²SCAN+rVV10": -3.6, "HSE06-D3(BJ)": -4.9, "rev-vdW-DF2": -3.6, "RPBE": -5.5, "ωB97M-V": -3.8}, "spread_in_decades": 1.3}, {"celsius": 250, "log10_per_second": {"r²SCAN+rVV10": -0.5, "HSE06-D3(BJ)": -1.5, "rev-vdW-DF2": -0.5, "RPBE": -2.1, "ωB97M-V": -0.7}, "spread_in_decades": 1.0}, {"celsius": 350, "log10_per_second": {"r²SCAN+rVV10": 1.6, "HSE06-D3(BJ)": 0.7, "rev-vdW-DF2": 1.6, "RPBE": 0.3, "ωB97M-V": 1.4}, "spread_in_decades": 0.9}]}]}, "notes": ["The potential also found a route to the products apart with no saddle, whose top it puts at -0.4 eV, so the gas may be able to leave without crossing this one.", "The bond Al109–F97 is already made at the path's start, so the reagent is chemically bound there, and any barrier to that bond's forming is unknown."], "states": {"about": "All of these are r²SCAN+rVV10's, unless a key names another method. An atom's number is its place in the cell, and a bonded neighbour is any atom within about 1.3 times the sum of the covalent radii, which at a saddle can be a mere contact. Energies count from the surface before the step, with any arriving gas far away. An imaginary wavenumber is from DFT's curvature along a direction that the optimiser's model gave, so its size is a lower limit. Stiff vibrations are the harmonic ones above 1300 cm⁻¹, of the atoms around the reacting bonds alone. A slab's gap and edges are those of the whole thin slab at its k-points, surface states and underside included, so they aren't the material's own. Where a molecule has no bound empty level, its LUMO is a state of its box. The dipole is the whole cell's, and is positive where its positive end is on top.", "in_order": [{"state": "the surface before the step", "is": "a minimum", "bonded_neighbours_Å": {"La27": "9 F at 2.37 to 2.97", "F97": "La22 2.37, La5 2.42"}, "bader_charges_e": {"La27": 2.39, "F97": -0.79}, "gap_eV": {"r²SCAN+rVV10": 6.93, "HSE06-D3(BJ)": 9.03}, "band_edges_from_the_vacuum_eV": {"r²SCAN+rVV10": {"highest_filled": -8.97, "lowest_empty": -2.04}, "HSE06-D3(BJ)": {"highest_filled": -10.03, "lowest_empty": -1.0}}, "dipole_e_Å": 0.01}, {"state": "the arriving gas", "is": "a molecule of AlCH₃Cl₂", "lengths_Å": {"Al109–Cl110": 2.09}, "stiff_vibrations_per_cm": [1441, 1443, 3030, 3098, 3125], "bonded_neighbours_Å": {"Al109": "C112 1.92, Cl111 2.09, Cl110 2.09", "Cl110": "Al109 2.09"}, "bader_charges_e": {"Al109": 2.39, "Cl110": -0.83}, "homo_lumo_gap_eV": {"r²SCAN+rVV10": 6.51, "HSE06-D3(BJ)": 7.2}}, {"state": "the path's start", "is": "a minimum", "energy_eV": -2.23, "lengths_Å": {"Cl110–La27": 3.09, "Al109–F97": 1.77, "Al109–Cl110": 2.17}, "stiff_vibrations_per_cm": [1440, 1446, 3019, 3090, 3103], "bonded_neighbours_Å": {"La27": "9 F at 2.39 to 3.04, Cl110 3.09", "F97": "Al109 1.77, La5 2.55, La22 2.66", "Al109": "F97 1.77, C112 1.93, Cl111 2.17, Cl110 2.17", "Cl110": "Al109 2.17, La27 3.09"}, "bader_charges_e": {"La27": 2.38, "F97": -0.89, "Al109": 2.46, "Cl110": -0.81, "sum over the atoms from the gas": 0.09}, "gap_eV": {"r²SCAN+rVV10": 5.09, "HSE06-D3(BJ)": 6.82}, "dipole_e_Å": -0.26, "other_bonds_since_the_reactants": "La22–Cl111 formed"}, {"state": "the saddle", "is": "a saddle", "energy_eV": -1.38, "lengths_Å": {"Cl110–La27": 2.91, "Al109–F97": 1.77, "Al109–Cl110": 2.67}, "angles_deg": {"Al109–Cl110–La27": 107, "Cl110–Al109–F97": 72}, "imaginary_wavenumber_per_cm": 91, "stiff_vibrations_per_cm": [1437, 1445, 3027, 3097, 3111], "bonded_neighbours_Å": {"La27": "8 F at 2.39 to 3.03, Cl110 2.91", "F97": "Al109 1.77, La5 2.47, La22 2.58", "Al109": "F97 1.77, F96 1.97, C112 1.92, Cl111 2.17, Cl110 2.67", "Cl110": "Al109 2.67, La27 2.91"}, "bader_charges_e": {"La27": 2.37, "F97": -0.88, "Al109": 2.48, "Cl110": -0.78}, "gap_eV": {"r²SCAN+rVV10": 4.41, "HSE06-D3(BJ)": 6.17}, "dipole_e_Å": -0.52, "other_bonds_since_the_reactants": "La22–Cl111 and F96–Al109 formed, and La15–F36 and La27–F84 parted"}, {"state": "the path's end", "is": "a minimum", "energy_eV": -2.74, "lengths_Å": {"Cl110–La27": 3.04, "Al109–F97": 1.73, "Al109–Cl110": 4.24}, "stiff_vibrations_per_cm": [1445, 1448, 3025, 3099, 3102], "bonded_neighbours_Å": {"La27": "8 F at 2.38 to 2.73, Cl110 3.04", "F97": "Al109 1.73, La22 2.40", "Al109": "F96 1.73, F97 1.73, C112 1.92, Cl111 2.17", "Cl110": "La5 2.91, La27 3.04, La22 3.23"}, "bader_charges_e": {"La27": 2.37, "F97": -0.88, "Al109": 2.51, "Cl110": -0.75}, "gap_eV": {"r²SCAN+rVV10": 5.09, "HSE06-D3(BJ)": 6.82}, "dipole_e_Å": -0.33, "other_bonds_since_the_reactants": "La5–F93, La5–Cl110, La14–Cl111, La15–F99, La22–Cl110 and F96–Al109 formed, and La5–F83, La5–F97, La15–F36, La22–F96 and La27–F84 parted"}, {"state": "the surface after the step", "is": "a minimum", "lengths_Å": {"Cl110–La27": 3.11}, "bonded_neighbours_Å": {"La27": "8 F at 2.40 to 2.73, Cl110 3.11", "Cl110": "La5 2.93, La22 3.05, La27 3.11"}, "bader_charges_e": {"La27": 2.38, "Cl110": -0.75}, "gap_eV": {"r²SCAN+rVV10": 5.91, "HSE06-D3(BJ)": 7.65}, "band_edges_from_the_vacuum_eV": {"r²SCAN+rVV10": {"highest_filled": -8.19, "lowest_empty": -2.28}, "HSE06-D3(BJ)": {"highest_filled": -8.84, "lowest_empty": -1.19}}, "dipole_e_Å": -0.15, "other_bonds_since_the_reactants": "La5–Cl110 and La22–Cl110 formed, and La5–F83, La15–F36 and La27–F84 parted"}, {"state": "the leaving gas", "is": "a molecule of AlCH₃ClF", "lengths_Å": {"Al109–F97": 1.64}, "stiff_vibrations_per_cm": [1443, 1446, 3028, 3101, 3124], "bonded_neighbours_Å": {"F97": "Al109 1.64", "Al109": "F97 1.64, C112 1.92, Cl111 2.09"}, "bader_charges_e": {"F97": -0.89, "Al109": 2.44}, "homo_lumo_gap_eV": {"r²SCAN+rVV10": 6.9, "HSE06-D3(BJ)": 7.41}}]}, "structures": {"about": "Positions in Å of the reacting groups and the atoms that hold them, with the vacuum along +z. The minima and saddles are r²SCAN+rVV10's. The slab is periodic in its plane, so two bonded atoms may be printed a cell apart.", "the path's start": "La5 2.09 6.04 14.40; La14 8.37 9.56 14.47; La22 6.21 6.09 14.50; La27 4.06 2.29 14.55; F96 5.69 8.17 15.66; F97 4.06 5.46 15.92; Al109 4.41 5.10 17.62; Cl110 4.15 2.94 17.57; Cl111 6.53 5.55 17.53; C112 3.27 6.09 18.80; H113 2.22 5.84 18.66; H114 3.51 5.90 19.85; H115 3.38 7.17 18.63", "the saddle": "La5 1.99 6.09 14.36; La14 8.37 9.66 14.46; La22 6.21 6.01 14.36; La27 4.15 2.41 14.74; F96 5.17 7.63 16.14; F97 4.02 5.56 15.66; Al109 4.61 6.10 17.24; Cl110 4.00 3.51 17.43; Cl111 6.71 5.58 17.35; C112 3.46 6.79 18.62; H113 2.42 6.56 18.41; H114 3.70 6.34 19.59; H115 3.54 7.88 18.72", "the path's end": "La5 1.95 6.06 14.55; La14 8.29 9.65 14.53; La22 6.21 5.87 14.45; La27 4.17 2.35 14.51; F96 4.75 9.00 16.74; F97 6.28 6.88 16.62; Al109 5.92 8.18 17.71; Cl110 3.84 4.75 16.33; Cl111 7.70 9.41 17.52; C112 5.34 7.67 19.47; H113 4.46 7.02 19.42; H114 6.12 7.12 20.01; H115 5.08 8.53 20.08"}, "notes_on_the_results": {"doubts": ["By the saddle, La15–F36 parted too. The equation doesn't show that, and the energies include it.", "DFT also converged a saddle 0.37 eV lower, on a proposed path that it didn't follow. That may belong to only a part of the step or lead to a poorer product, or the barrier may be that much lower."]}, "run_times": ["search for a molecule's low forms with the learned potential OrbMol-v2, 2 runs (7 atoms): 12 to 16 s each on 8 vCPUs (AMD EPYC).", "search for the step's paths with the learned potential PET-MAD and D3(BJ) (115 atoms): 4,841 s on 16 vCPUs (AMD EPYC).", "r²SCAN+rVV10 relaxation, with the learned potential PET-MAD choosing the steps, 11 runs (108 to 115 atoms): 36 to 286 s each on 16 vCPUs (AMD EPYC, Intel Xeon).", "r²SCAN+rVV10 single point, with a search for lower electronic states, 14 runs (108 to 115 atoms): 63 to 163 s each on 16 vCPUs (AMD EPYC, AMD EPYC 9755, Intel Xeon).", "r²SCAN+rVV10 relaxation of a molecule in the DFT code, with the learned potential PET-MAD choosing the steps, 3 runs (7 atoms): 19 to 38 s each on 8 vCPUs (AMD EPYC, Intel Xeon).", "r²SCAN+rVV10 single point of a molecule in the DFT code, with a search for lower electronic states, 5 runs (7 atoms): 25 to 82 s each on 8 vCPUs (AMD EPYC, Intel Xeon).", "r²SCAN+rVV10 search for saddles and their ends in the DFT code, with the learned potential PET-MAD choosing the steps (115 atoms): 2,302 s on 16 vCPUs (Intel Xeon).", "rev-vdW-DF2 single point of a molecule in the DFT code, with a search for lower electronic states, 4 runs (7 atoms): 22 to 67 s each on 8 vCPUs (AMD EPYC).", "RPBE single point of a molecule in the DFT code, with a search for lower electronic states, 4 runs (7 atoms): 15 to 33 s each on 8 vCPUs (AMD EPYC).", "HSE06-D3(BJ) single point of a molecule in the DFT code, with a search for lower electronic states, 4 runs (7 atoms): 30 to 79 s each on 8 vCPUs (AMD EPYC, Intel Xeon).", "ωB97M-V single point of a molecule in the DFT code, with a search for lower electronic states, 2 runs (7 atoms): 51 to 122 s each on 8 vCPUs (AMD EPYC, Intel Xeon).", "rev-vdW-DF2 single point, with a search for lower electronic states, 3 runs (108 atoms): 46 to 99 s each on 16 vCPUs (AMD EPYC).", "RPBE single point, with a search for lower electronic states, 3 runs (108 atoms): 44 to 88 s each on 16 vCPUs (AMD EPYC).", "HSE06-D3(BJ) single point, with a search for lower electronic states, 2 runs (108 atoms): 15 to 19 s each on one H200.", "ωB97M-V single point, with a search for lower electronic states, 3 runs (108 atoms): 28 to 39 s each on one H200.", "rev-vdW-DF2 single points on 4 structures in the DFT code, with a search for lower electronic states (115 atoms): 530 s on 16 vCPUs (Intel Xeon).", "RPBE single points on 4 structures in the DFT code, with a search for lower electronic states (115 atoms): 332 s on 16 vCPUs (AMD EPYC).", "HSE06-D3(BJ) single points on 4 structures in the DFT code, with a search for lower electronic states (115 atoms): 74 s on one H100.", "ωB97M-V single points on 4 structures in the DFT code, with a search for lower electronic states (115 atoms): 162 s on one H100.", "r²SCAN+rVV10 force constants by finite differences in the DFT code, 5 runs (108 to 115 atoms): 335 to 1,307 s each on 16 vCPUs (AMD EPYC, Intel Xeon).", "r²SCAN+rVV10 force constants by finite differences in the DFT code, 2 runs (7 atoms): 154 to 240 s each on 8 vCPUs (AMD EPYC, Intel Xeon).", "search for bound states with the learned potential PET-MAD and D3(BJ) (115 atoms): 544 s on 16 vCPUs (AMD EPYC).", "HSE06-D3(BJ) single point, with a search for lower electronic states (108 atoms): 15 s on one H100.", "search for low forms with the learned potential PET-MAD and D3(BJ) (108 atoms): 1,321 s on 16 vCPUs (AMD EPYC).", "r²SCAN+rVV10 relaxation of a molecule in the DFT code, with the learned potential OrbMol-v2 choosing the steps, 2 runs (7 atoms): 20 to 31 s each on 16 vCPUs (AMD EPYC).", "a run of the DFT code that needed more memory, 2 runs (7 atoms): 47 to 75 s each on 8 vCPUs (AMD EPYC).", "ωB97M-V single point of a molecule in the DFT code, with a search for lower electronic states, 2 runs (7 atoms): 16 to 18 s each on one H200."]}